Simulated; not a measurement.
{"formula": "LaMgCo", "space_group": "Cmcm", "property": "magnetic ordering temperature, exchange couplings and magnons", "method": {"name": "r²SCAN linear response, with a classical Monte Carlo", "program": "The DFT code and UppASD 6.0.2"}, "notes": ["The spins are turned slightly, with all the electrons free to relax, and the energy is mapped on E = −Σ J e·e over pairs of unit vectors, so a positive J favours parallel spins.", "The Curie–Weiss temperature is much rougher than an ordering temperature, and can have the wrong sign where couplings compete.", "A coupling's neighbours are the number of such pairs that an atom of its first site has, on average.", "The remaining notes are on the crystal's structure and ground state.", "r²SCAN puts the magnetic metals Cr, Fe and Co too low in energy beside many of their compounds, so one that has been made can seem unstable, most of all where that element is among its competing phases.", "r²SCAN can give a metal moments that are too large, or that the real one lacks, and can choose the wrong order."], "caution": "Some of these results are doubtful; see the notes after them.", "values": {"neel_temperature_K": 456, "mean_field_temperature_K": 1410, "curie_weiss_temperature_K": 1190, "model_keeps_the_order": true, "magnon_bandwidth_meV": 1530, "fastest_magnon_speed_km_per_s": 94, "mean_spins_with_what_they_induce_μB": {"Co": 0.88}, "chief_couplings": [{"pair": "Co–Co", "distance_Å": 2.26, "neighbours": 2, "spins": "parallel", "J_meV": 151.5}, {"pair": "Co–Co", "distance_Å": 3.92, "neighbours": 2, "spins": "parallel", "J_meV": 8.4}, {"pair": "Co–Co", "distance_Å": 4.19, "neighbours": 2, "spins": "opposed", "J_meV": -1.4}, {"pair": "Co–Co", "distance_Å": 4.76, "neighbours": 4, "spins": "opposed", "J_meV": -3.5}, {"pair": "Co–Co", "distance_Å": 5.74, "neighbours": 4, "spins": "opposed", "J_meV": -2.1}, {"pair": "Co–Co", "distance_Å": 5.99, "neighbours": 2, "spins": "parallel", "J_meV": 6.9}, {"pair": "Co–Co", "distance_Å": 9.15, "neighbours": 2, "spins": "parallel", "J_meV": 1.2}, {"pair": "Co–Co", "distance_Å": 9.15, "neighbours": 2, "spins": "opposed", "J_meV": 0.9}]}, "structure": {"cell": {"a": 4.186, "b": 17.817, "c": 3.924}, "sites": [["La", "4c", 0, 0.0928, 0.25], ["Mg", "4c", 0, 0.2942, 0.25], ["Co", "4c", 0, 0.4686, 0.25]], "relaxed_in": "r²SCAN", "starting_structure": "a calculated one from the Alexandria database"}, "ground_state": {"method": "r²SCAN", "program": "dft", "energy_above_hull_meV_per_atom": 77, "magnetic_order": "antiferromagnetic"}, "notes_on_the_results": {"notes": ["In this calculation it is a metal.", "All of one atom's couplings add up to: Co +366 meV. In such a sum each counts as positive where it favours this order. The model fades them out between 12 and 24 Å, and each sum is of the faded ones, though the chief couplings are given whole. In the model, parallel spins lie 29 meV per spin above this order, with the structure held.", "In the model this order is stable against every small turn, so no spiral, canting or other order lies lower.", "In one direction its order has next to no stiffness, since its layers or chains are hardly coupled or since couplings cancel, and a lone layer or chain of such spins never quite orders. So the Monte Carlo's figure is only an estimate: the temperature at which the order spreads across the finite sample that was simulated, or across one of its layers. Whether and where the real crystal orders would depend on its anisotropy and on quantum fluctuations, which are left out.", "The magnons are from linear spin-wave theory without anisotropy. The long waves' speed in the slowest direction couldn't be settled. The higher magnons would be broadened by the electrons' spin flips. The model holds these small moments at a fixed size, so its magnons may be far off.", "The response is on a k-mesh of 320 points, with a smearing of 0.1 eV.", "Moments this small change their size as they turn, which the model leaves out, so the temperatures may be wrong by a factor of two or more.", "A metal's distant couplings converge slowly. In our test on 142 metals of up to 16 atoms, by the force theorem, a k-mesh 1.5 times as fine, with the couplings faded out by 36 Å, changed the mean-field temperature by a median 1%. It changed those stiffnesses and magnon speeds that we would give as values by a median 3%, and one in ten by over 14%, and it reversed the order's stability against small turns in 9 of the metals."]}, "run_times": {"this_property": ["r²SCAN single point (12 atoms, 48 k-points, spin-polarised, light settings): 19 s on 4 vCPUs (AMD EPYC).", "r²SCAN single point with exchange couplings (12 atoms, 320 k-points, spin-polarised): 13 min on 16 vCPUs (Intel Xeon).", "UppASD, classical Heisenberg Monte Carlo temperature scan with the model's ground state and spin waves (4 spins and 1,592 couplings per cell, supercells of some thousands of spins): 7.2 min on 2 vCPUs (AMD EPYC).", "Together these used 3.6 vCPU-hours."]}}